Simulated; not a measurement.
{"formula": "Cs3ThF7", "space_group": "Cm", "property": "electric field gradients and quadrupole couplings", "method": {"name": "r²SCAN", "program": "dft", "known_error": "In our tests on 74 crystals, 83 quadrupole couplings of various elements lay typically 10% from the measured ones, and within 25% four times in five, though small ones can be far off."}, "notes": ["The gradients are for atoms at rest. Vzz is the tensor's principal value of largest size. A coupling is the size of eQVzz/h, for the isotope's tabulated quadrupole moment Q (Stone, IAEA, INDC(NDS)-0833, 2021). A site's number counts its element's sites in the structure's order.", "Spin–orbit coupling is left out, which can move the gradients at and beside Th. In our tests it moved some heavy elements' by next to nothing, and Bi's in Bi₂Se₃ by over half.", "We haven't compared a gradient at Th with measurement, so the known error doesn't cover it.", "The remaining notes are on the crystal's structure and ground state.", "The gap of a halide in r²SCAN is typically 25 to 35% too narrow, by our tests.", "With spin–orbit coupling a gap in r²SCAN is usually too narrow, so it needn't be nearer the real one than the gap without."], "caution": "Some of these results are doubtful; see the notes after them.", "structure": {"cell": {"a": 9.493, "b": 9.069, "c": 7.765, "beta": 124.23}, "sites": [["Cs", "2a", 0, 0, 0], ["Cs", "4b", 0.0022, 0.2627, 0.5067], ["Th", "2a", 0.4566, 0, 0.9739], ["F", "2a", 0.1615, 0, 0.7665], ["F", "2a", 0.3694, 0, 0.1963], ["F", "2a", 0.6287, 0, 0.8538], ["F", "4b", 0.1292, 0.3252, 0.213], ["F", "4b", 0.3748, 0.2107, 0.7756]], "relaxed_in": "r²SCAN", "starting_structure": "a calculated one from the Alexandria database"}, "values": {"sites": {"Cs1": {"Vzz_1e21_V_per_m2": 12.2, "asymmetry": 0.19, "Vzz_axis": "at 81° to its shortest bond (to F)", "isotope": "133Cs", "quadrupole_coupling_size_MHz": 1.01, "highest_NQR_line_MHz": 0.216}, "Cs2": {"Vzz_1e21_V_per_m2": 10.6, "asymmetry": 0.69, "Vzz_axis": "at 64° to its shortest bond (to F)", "isotope": "133Cs", "quadrupole_coupling_size_MHz": 0.875, "highest_NQR_line_MHz": 0.178}, "Th": {"Vzz_1e21_V_per_m2": 2.48, "asymmetry": 0.09, "isotope": "229Th", "quadrupole_coupling_size_MHz": 187, "highest_NQR_line_MHz": 55.9}, "F1": {"Vzz_1e21_V_per_m2": 2.36, "asymmetry": 0.28}, "F2": {"Vzz_1e21_V_per_m2": 2.04, "asymmetry": 0.69}, "F3": {"Vzz_1e21_V_per_m2": -1.55, "asymmetry": 0.93}, "F4": {"Vzz_1e21_V_per_m2": 1.43, "asymmetry": 0.97}, "F5": {"Vzz_1e21_V_per_m2": 1.89, "asymmetry": 0.98}}}, "ground_state": {"method": "r²SCAN", "program": "dft", "energy_above_hull_meV_per_atom": 17, "magnetic_order": "none"}, "notes_on_the_results": {"notes": ["Where the asymmetry is near 1, Vzz's sign and axis say little."]}, "run_times": {"this_property": ["r²SCAN single point with electric field gradients (11 atoms, 147 k-points): 35 s on 4 vCPUs (Intel Xeon)."]}}